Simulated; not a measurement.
{"formula": "MgSiO3", "space_group": "C2/c", "property": "point defect", "of": {"defect": "Co on Mg's site", "site": ["Mg", "4e", 0, 0.0958, 0.25]}, "method": {"name": "HSE06 supercell at one k-point, with the atoms held where r²SCAN left them after a search in PBEsol, and corrected for its size", "program": "VASP 6.6.1, with our DFT code for the band gap and the permittivities, and pydefect 0.10.1 for the correction", "known_error": "Twelve levels of V to Ni in five semiconductors, none an oxide or halide, lay 0.2 eV too near the valence band on average and up to 0.75."}, "notes": ["VASP then ran HSE06 on four of the defect's structures and on the perfect cell, with the atoms held. Those are the states that were stable in r²SCAN or might become so, with any other spin that lay lowest in PBEsol but that neither of the two could hold, and the hybrid hasn't tested any other charge. The valence-band top is the perfect cell's highest level, moved by r²SCAN's step from its k-point to the true top, and the gap of 6.6 eV is HSE06's by our DFT code.", "Where Co has a partly filled d or f shell, its levels are less sure, since its structures and spins come from semilocal functionals, and a hybrid too can misplace such a shell.", "Only the nearest neighbours are listed, so longer bonds may be left out.", "The remaining notes are on the crystal's structure and ground state.", "A real form can lie above another if it is made at high pressure or temperature. DFT can also misrank two forms, as r²SCAN puts rutile above anatase, and hcp Co above bcc.", "The gap in r²SCAN is typically 20 to 30% too narrow, by our tests."], "caution": "Some of these results are doubtful; see the notes after them.", "structure": {"cell": {"a": 9.39, "b": 8.818, "c": 4.993, "beta": 102.45}, "sites": [["Mg", "4e", 0, 0.0958, 0.25], ["Mg", "4e", 0, 0.7286, 0.25], ["Si", "8f", 0.2017, 0.4095, 0.2853], ["O", "8f", 0.1211, 0.2656, 0.1322], ["O", "8f", 0.1218, 0.0916, 0.6408], ["O", "8f", 0.1469, 0.4419, 0.5785]], "relaxed_in": "r²SCAN", "starting_structure": "a calculated one from the Materials Project"}, "values": {"host_band_gap_eV": 6.64, "stable_charges": [1, 0, -1], "transition_levels": [{"charges": "+1/0", "above_valence_band_eV": 1.32, "below_conduction_band_eV": 5.32}, {"charges": "0/-1", "above_valence_band_eV": 5.8, "below_conduction_band_eV": 0.84}]}, "ground_state": {"method": "r²SCAN", "program": "our DFT code", "energy_above_hull_meV_per_atom": 9, "magnetic_order": "none"}, "notes_on_the_results": {"notes": ["Charges from +3 to −1 were calculated, in a supercell of 80 atoms whose images lie 9.6 Å apart. There, at one mean-value k-point, away from Γ, VASP relaxed 25 defect structures with PBEsol, and then, with r²SCAN, the best at each charge that the defect held. A relaxation stops, often at its first step in the second functional, once it is predicted to gain under 4 meV more in the first or 8 meV in the second, and that gain is counted. One that runs out of steps may have up to 50 meV left. The size correction (after Kumagai and Oba) uses a static permittivity of 6.1 to 8.3 by axis. Of two sites it is on the one that is lowest at a charge of +1, by 0.88 eV in PBEsol. Its other charges were started only there, and on another site its levels may differ.", "As the Fermi level rises through the gap, the defect's charge goes from +1 to 0, then −1. (+1/0) lies 1.32 eV above the valence-band top and 5.32 eV below the conduction-band bottom. (0/−1) lies 5.80 eV above the valence-band top and 0.84 eV below the conduction-band bottom.", "Counting from the valence-band top, the study from r²SCAN's energies, in the same gap, has (+2/+1) at 0.05 eV; (+1/0) at 2.05 eV; (0/−1) at 5.59 eV.", "At a charge of +1, it has 6 O at 1.93 to 2.02 Å, where Mg had 6 O at 2.04 to 2.15 Å. At a charge of 0, with three unpaired electrons and 93% of the atoms' spin on one Co, it has 6 O at 2.04 to 2.18 Å, where Mg had 6 O at 2.04 to 2.15 Å. At a charge of −1, with two unpaired electrons and 96% of the atoms' spin on one Co, it has 6 O at 2.14 to 2.24 Å, where Mg had 6 O at 2.04 to 2.15 Å.", "HSE06 often makes so wide a gap too narrow, by a few tenths of an eV or, in the widest, by over 2 eV, so levels may lie further from one edge or both than is given, and one just inside the true gap may be missed.", "The remaining notes are on the crystal's structure and ground state.", "The crystal lies 9 meV per atom above another structure of this formula, a measured one (COD 1548551) in space group P2_1/c."]}, "run_times": {"this_property": ["Our DFT code, r²SCAN single point (20 atoms, 48 k-points): 9 s on 4 vCPUs (AMD EPYC).", "Our DFT code, HSE06 single point with band energies (20 atoms, 36 k-points, bands at 1 k-point): 38 s on 16 vCPUs (AMD EPYC).", "Our DFT code, r²SCAN single point with band energies (20 atoms, 90 k-points, bands at 4 k-points): 12 s on 4 vCPUs (AMD EPYC).", "Our DFT code, r²SCAN DFPT Γ-point phonons, permittivity and Born charges with their ground state (20 atoms, 48 k-points, further k-points of its own for the field's response): 43 s on 16 vCPUs (AMD EPYC).", "pydefect, finite-size charge corrections, 29 runs: 2 to 4 s each on 4 vCPUs (AMD EPYC), summing to 89 s.", "Its runs, timed or not, include those on the perfect crystal, and the semilocal search for the defect's structures."]}}